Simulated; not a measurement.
{"material": "amorphous SiO₂/largely crystalline HfO₂ with an oxide layer of 75% Rb and 25% Nb", "family": "dipole layers between amorphous silica and largely crystalline hafnia", "design": {"dopant": "Nb", "codopant": "Rb", "share": 75}, "added_cations_1e14_per_cm2": {"Nb": 1.81, "Rb": 5.44}, "method": "Learned potentials made this structure. NEP89 quenched the two films, and PET-MAD relaxed them, and then, with every mass set to 25 u, melted the middle of the stack at 5000 K, held it at 3200 K for 4.5 ps, cooled it to 1400 K in 9 ps and then to 100 K, and relaxed it. r²SCAN at 500 eV (PAW, Γ point, dipole correction) then relaxed it for up to 12 steps, towards 0.12 eV/Å. Atoms tagged 0 stayed where the potentials put them, and those tagged 2 moved as one body. The undoped stacks' and crystalline oxides' values were calculated beforehand in the DFT code, with the same PAW files. A threshold shift is the vacuum step of a blank, which is the same stack with a layer of HfO₂, less this stack's.", "check_against_measurements": "This method missed its check: for six elements, differences between mean shifts were 0.32 V off, where 0.25 was allowed and predicting no change gives 0.44. That supports a large change's direction, and not its size. The other quantities are unchecked. No measured shift was compared for Nb. No measured shift was compared for Rb.", "limits": "There is no silicon channel, gate metal or fixed charge, and the layer was put at the interface by hand. The potentials have no explicit long-range electrostatics. PET-MAD's energies favour large dipoles more than r²SCAN's do, so it probably exaggerates differences between layers. The slab's free faces can set its gap. The melt's height is fixed by an assumed volume for each oxide, which the added thickness mostly repeats.", "note": "This is one small glass. Its step scatters from glass to glass by 0.6 to 1.2 V, depending on the layer, so only the mean of many is a prediction. A state's shares are as the DFT code divides it among the atoms, and another division would give other shares.", "zero_of_the_shifts": "The blank only adds HfO₂ to HfO₂, which should shift nothing, yet its vacuum step lies 0.26 ± 0.05 V from that of the stack with no layer, for an unknown cause. So the zero of these shifts is unsure by about that much, and those from the blank were mostly more negative than the measured ones.", "threshold_shift_of_all_cells_V": {"mean": -1.664, "standard_error": 0.115, "cells": 126, "mean_from_the_stack_with_no_layer": -1.396}, "r2SCAN": {"vacuum_step_hafnia_less_silica_eV": -0.914, "slab_gap_eV": 3.277, "highest_filled_state_shares": {"O": 0.94, "Si": 0.04, "Hf": 0.0, "Rb": 0.02, "Nb": 0.0}, "lowest_empty_state_shares": {"O": 0.31, "Si": 0.0, "Hf": 0.07, "Rb": 0.0, "Nb": 0.61}, "threshold_shift_V": -0.645, "largest_force_left_eV_per_angstrom": 0.07, "dopants": {"Nb": {"effective_coordination_number": 4.86, "oxygen_bond_angstrom": 1.929, "share_of_its_oxygens_on_Si": 0.1, "share_of_its_oxygens_on_Hf": 0.8}, "Rb": {"effective_coordination_number": 5.62, "oxygen_bond_angstrom": 2.932, "share_of_its_oxygens_on_Si": 0.52, "share_of_its_oxygens_on_Hf": 0.56}}, "Si_O_Si_bridges": 46, "oxygens_on_one_Si": 5, "O_O_bonds": 0}, "structure_from_the_learned_potentials": {"cell_angstrom": [10.5, 10.5, 29.0], "elements": "O O Si O O O O Si Si O O Si O O O Si O O Si Si Si O O Si O O O Si O O Si Si O O O O O Si Si O O O Si Si O O Si O O Si O O O O O O O O O Si O Si Si O O O O Si Si O O Si O Hf O Hf O Hf Hf O O Hf Hf O O O O Hf O O O O O O O Hf O Hf O Hf O Hf O O Hf O O Hf O O O Hf O Hf O O O O O Hf O O O Hf O O O O Hf Hf O Hf Hf Hf O O O Hf O O O O O Hf O Rb Rb O O O Rb Nb Rb O Rb Rb O Nb O O", "tags": "0111010001010011100100100000110011000100101011101110101000011010111101111122111211212222112221121111121221112222222211111211121212211212222112221111111111111111", "positions_angstrom": [[2.293, 9.936, 6.99], [7.647, 0.524, 9.885], [4.523, 8.058, 11.385], [2.617, 4.985, 10.691], [10.026, 10.475, 7.196], [8.83, 1.633, 11.862], [7.614, 9.796, 5.887], [3.198, 8.731, 6.396], [0.568, 2.601, 8.463], [2.451, 0.548, 11.077], [9.346, 1.275, 5.099], [1.771, 7.409, 12.598], [1.461, 1.271, 8.471], [9.196, 4.045, 5.23], [4.32, 1.882, 12.428], [6.119, 5.946, 9.638], [7.773, 3.25, 10.159], [6.15, 9.936, 8.042], [1.002, 10.329, 7.89], [8.174, 2.512, 13.074], [3.392, 6.002, 7.272], [3.493, 7.612, 7.549], [7.607, 5.812, 10.389], [0.441, 7.893, 5.596], [5.853, 1.203, 6.081], [0.282, 7.858, 7.237], [1.754, 5.787, 7.339], [6.083, 5.442, 6.538], [5.37, 7.221, 10.233], [5.014, 0.472, 10.309], [0.398, 6.431, 8.048], [9.341, 2.633, 6.019], [4.572, 2.745, 14.93], [3.601, 2.672, 10.022], [2.081, 8.043, 5.324], [0.166, 2.857, 6.921], [4.703, 9.292, 5.914], [3.765, 4.258, 9.792], [6.062, 10.117, 6.426], [10.09, 9.16, 5.014], [6.748, 1.883, 13.527], [6.029, 2.026, 8.541], [5.144, 1.711, 13.838], [9.2, 10.286, 5.79], [1.018, 9.486, 9.315], [1.016, 3.934, 9.238], [2.045, 9.536, 10.597], [9.614, 5.577, 7.452], [1.232, 8.739, 11.772], [3.84, 1.383, 10.96], [9.82, 1.942, 9.335], [6.267, 6.156, 7.981], [4.844, 0.322, 14.63], [4.55, 5.86, 6.071], [3.445, 8.794, 10.36], [10.116, 6.56, 5.084], [7.469, 5.895, 5.764], [5.995, 3.833, 6.542], [8.076, 2.392, 6.999], [6.164, 0.566, 9.21], [0.984, 6.083, 12.086], [9.087, 5.544, 5.875], [8.552, 1.832, 10.259], [3.85, 4.76, 8.242], [5.537, 8.755, 12.349], [9.936, 4.572, 11.034], [5.29, 4.667, 10.227], [0.932, 5.168, 10.56], [6.465, 2.39, 7.024], [7.968, 4.079, 12.601], [0.497, 6.5, 9.627], [8.338, 4.494, 11.032], [6.547, 8.448, 16.551], [1.11, 0.617, 19.79], [4.645, 0.5, 21.976], [8.137, 1.762, 23.555], [1.865, 1.873, 15.334], [3.044, 8.619, 18.444], [1.184, 5.87, 19.91], [6.383, 2.913, 23.984], [1.244, 4.545, 18.439], [9.615, 8.638, 18.572], [9.883, 4.348, 22.453], [9.836, 9.85, 20.331], [4.644, 5.75, 21.97], [9.89, 0.472, 23.929], [1.133, 0.505, 21.972], [4.639, 7.01, 23.552], [2.957, 1.876, 20.18], [6.357, 9.836, 20.341], [9.892, 8.163, 23.982], [8.14, 8.478, 22.169], [4.642, 8.477, 22.164], [9.761, 1.851, 19.815], [7.72, 7.481, 18.975], [4.638, 1.762, 23.555], [1.012, 9.534, 18.419], [4.542, 5.793, 19.767], [2.15, 7.428, 17.15], [8.045, 0.756, 19.911], [8.035, 9.984, 18.307], [1.134, 1.763, 23.554], [9.877, 8.029, 16.708], [1.134, 3.229, 22.162], [1.136, 7.013, 23.549], [1.279, 1.921, 18.215], [9.925, 4.533, 20.342], [10.058, 3.317, 18.325], [6.393, 0.472, 23.927], [4.636, 3.224, 22.16], [2.886, 5.72, 23.914], [9.89, 9.6, 22.456], [8.132, 5.756, 21.972], [2.885, 4.343, 22.45], [8.134, 3.228, 22.164], [1.128, 5.753, 21.969], [4.771, 9.929, 18.252], [8.515, 4.624, 18.142], [1.461, 7.687, 14.178], [3.517, 1.108, 16.032], [2.899, 9.857, 20.203], [2.887, 8.16, 23.98], [2.902, 4.564, 20.394], [4.696, 0.768, 19.813], [4.077, 1.868, 17.803], [6.387, 5.72, 23.928], [9.191, 1.768, 17.173], [6.387, 8.162, 23.986], [1.117, 8.68, 15.935], [6.392, 9.595, 22.458], [8.145, 0.505, 21.973], [2.847, 3.25, 18.714], [8.266, 5.697, 19.779], [6.385, 4.347, 22.454], [4.28, 4.614, 18.247], [9.884, 2.914, 23.982], [2.887, 0.471, 23.922], [8.138, 7.01, 23.556], [2.886, 2.912, 23.98], [2.815, 9.779, 16.432], [2.751, 7.095, 19.83], [1.139, 8.48, 22.158], [9.883, 5.721, 23.924], [2.89, 9.596, 22.455], [10.08, 7.012, 19.639], [7.783, 9.838, 14.627], [2.47, 4.096, 13.725], [6.397, 5.018, 20.242], [9.202, 2.351, 14.294], [4.946, 7.457, 18.682], [9.209, 5.678, 15.432], [6.384, 8.754, 18.274], [8.898, 8.466, 10.565], [0.072, 10.409, 15.485], [4.515, 7.935, 14.85], [6.407, 3.229, 17.103], [3.391, 7.224, 12.353], [10.408, 1.826, 15.731], [0.142, 3.627, 16.318], [6.404, 1.841, 19.635]]}, "structure_after_r2SCAN": {"cell_angstrom": [10.5, 10.5, 29.0], "elements": "O O Si O O O O Si Si O O Si O O O Si O O Si Si Si O O Si O O O Si O O Si Si O O O O O Si Si O O O Si Si O O Si O O Si O O O O O O O O O Si O Si Si O O O O Si Si O O Si O Hf O Hf O Hf Hf O O Hf Hf O O O O Hf O O O O O O O Hf O Hf O Hf O Hf O O Hf O O Hf O O O Hf O Hf O O O O O Hf O O O Hf O O O O Hf Hf O Hf Hf Hf O O O Hf O O O O O Hf O Rb Rb O O O Rb Nb Rb O Rb Rb O Nb O O", "tags": "0111010001010011100100100000110011000100101011101110101000011010111101111122111211212222112221121111121221112222222211111211121212211212222112221111111111111111", "positions_angstrom": [[2.293, 9.936, 6.99], [7.622, 0.542, 9.89], [4.52, 8.078, 11.308], [2.62, 5.033, 10.633], [10.026, 10.475, 7.196], [8.812, 1.681, 11.829], [7.614, 9.796, 5.887], [3.198, 8.731, 6.396], [0.568, 2.601, 8.463], [2.427, 0.548, 11.053], [9.346, 1.275, 5.099], [1.794, 7.388, 12.537], [1.461, 1.271, 8.471], [9.196, 4.045, 5.23], [4.287, 1.955, 12.349], [6.105, 5.943, 9.63], [7.778, 3.286, 10.102], [6.15, 9.936, 8.042], [1.002, 10.329, 7.89], [8.131, 2.565, 13.021], [3.392, 6.002, 7.272], [3.493, 7.612, 7.549], [7.594, 5.845, 10.369], [0.441, 7.893, 5.596], [5.853, 1.203, 6.081], [0.282, 7.858, 7.237], [1.754, 5.787, 7.339], [6.083, 5.442, 6.538], [5.343, 7.227, 10.169], [4.968, 0.477, 10.279], [0.398, 6.431, 8.048], [9.341, 2.633, 6.019], [4.539, 2.816, 14.878], [3.567, 2.677, 9.948], [2.081, 8.043, 5.324], [0.166, 2.857, 6.921], [4.703, 9.292, 5.914], [3.76, 4.266, 9.791], [6.062, 10.117, 6.426], [10.09, 9.16, 5.014], [6.694, 1.956, 13.438], [6.029, 2.026, 8.541], [5.088, 1.811, 13.748], [9.2, 10.286, 5.79], [1.002, 9.483, 9.3], [0.998, 3.924, 9.248], [2.036, 9.539, 10.574], [9.614, 5.577, 7.452], [1.236, 8.725, 11.737], [3.798, 1.414, 10.916], [9.804, 1.919, 9.303], [6.267, 6.156, 7.981], [4.818, 0.387, 14.498], [4.55, 5.86, 6.071], [3.432, 8.806, 10.294], [10.116, 6.56, 5.084], [7.469, 5.895, 5.764], [5.995, 3.833, 6.542], [8.076, 2.392, 6.999], [6.141, 0.571, 9.212], [0.996, 6.067, 12.072], [9.087, 5.544, 5.875], [8.535, 1.858, 10.228], [3.85, 4.76, 8.242], [5.562, 8.792, 12.237], [9.924, 4.597, 11.005], [5.289, 4.665, 10.228], [0.942, 5.169, 10.568], [6.465, 2.39, 7.024], [7.938, 4.13, 12.553], [0.5, 6.505, 9.621], [8.337, 4.527, 10.99], [6.657, 8.414, 16.319], [1.162, 0.581, 19.611], [4.709, 0.488, 21.784], [8.201, 1.75, 23.363], [1.855, 1.937, 15.292], [3.135, 8.59, 18.245], [1.253, 5.859, 19.727], [6.447, 2.901, 23.792], [1.332, 4.538, 18.242], [9.66, 8.602, 18.41], [9.948, 4.336, 22.26], [9.893, 9.827, 20.141], [4.709, 5.738, 21.778], [9.954, 0.459, 23.737], [1.198, 0.493, 21.779], [4.703, 6.997, 23.36], [3.024, 1.844, 20.06], [6.419, 9.811, 20.141], [9.957, 8.151, 23.79], [8.205, 8.466, 21.977], [4.706, 8.465, 21.971], [9.834, 1.832, 19.673], [7.776, 7.455, 18.776], [4.702, 1.75, 23.363], [1.054, 9.494, 18.219], [4.608, 5.775, 19.558], [2.253, 7.39, 16.935], [8.12, 0.738, 19.721], [8.098, 9.955, 18.119], [1.199, 1.75, 23.362], [9.936, 7.962, 16.564], [1.198, 3.217, 21.97], [1.201, 7.001, 23.357], [1.343, 1.915, 18.079], [9.996, 4.515, 20.141], [10.111, 3.333, 18.189], [6.458, 0.46, 23.734], [4.701, 3.212, 21.968], [2.951, 5.708, 23.722], [9.954, 9.588, 22.263], [8.197, 5.743, 21.78], [2.95, 4.331, 22.258], [8.199, 3.216, 21.972], [1.193, 5.741, 21.777], [4.863, 9.898, 18.034], [8.547, 4.612, 17.975], [1.507, 7.676, 14.116], [3.512, 1.137, 15.919], [2.97, 9.827, 19.988], [2.952, 8.148, 23.788], [2.967, 4.556, 20.212], [4.771, 0.737, 19.626], [4.142, 1.824, 17.702], [6.452, 5.708, 23.736], [9.254, 1.731, 17.094], [6.452, 8.15, 23.793], [1.133, 8.71, 15.821], [6.457, 9.583, 22.266], [8.209, 0.492, 21.781], [2.908, 3.21, 18.606], [8.319, 5.692, 19.602], [6.45, 4.335, 22.262], [4.307, 4.591, 18.04], [9.949, 2.902, 23.79], [2.952, 0.459, 23.73], [8.203, 6.998, 23.364], [2.95, 2.9, 23.788], [2.843, 9.803, 16.306], [2.821, 7.07, 19.624], [1.204, 8.468, 21.966], [9.948, 5.709, 23.732], [2.955, 9.584, 22.263], [10.138, 6.986, 19.472], [7.65, 9.776, 14.116], [2.468, 4.894, 15.276], [6.452, 5.006, 20.048], [9.12, 2.383, 14.26], [5.021, 7.425, 18.462], [9.016, 5.68, 15.284], [6.466, 8.738, 18.04], [8.894, 8.48, 10.305], [0.088, 10.42, 15.298], [4.53, 8.077, 14.687], [6.487, 3.156, 16.933], [3.412, 7.253, 12.285], [10.4, 1.818, 15.608], [0.097, 3.654, 16.184], [6.476, 1.816, 19.456]]}, "run_times": ["melt and quench of 2 cells with the learned potential PET-MAD, 64 runs (160 atoms): 2,134 to 6,205 s each on 4 vCPUs (AMD EPYC, Intel Xeon).", "r²SCAN relaxation, 126 runs (160 atoms): 122 to 906 s each on 16 vCPUs (AMD EPYC, Intel Xeon).", "HSE06 single point, 4 runs (160 atoms): 405 to 897 s each on 16 vCPUs (AMD EPYC, Intel Xeon)."]}